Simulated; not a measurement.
{"formula": "NaAl11O17", "space_group": "P6_3/mmc", "property": "relaxed structure and ground state", "method": {"name": "SCAN", "program": "VASP 6.6.1", "in_general": "The crystal is relaxed with density functional theory in VASP, a plane-wave PAW code, using SCAN, a meta-GGA functional, with spin. DFT starts from a learned potential's guess (PET-MAD or PET-OMat) where that lies near the starting structure, and from the starting structure too where the guess goes far. A few collinear magnetic orders are tried wherever a moment survives, and the relaxation keeps the starting symmetry unless such an order lowers it. All this is at 0 K, for perfectly ordered crystals, without zero-point energy, spin–orbit coupling, a Hubbard U or long-range dispersion forces. VASP gives the energies, forces and stresses, and our own optimiser moves the atoms and the cell, with the stress corrected for the finite cutoff.", "caveats": ["Real β-alumina has extra Na and O, disordered in its conducting planes. This is the ideal NaAl₁₁O₁₇."]}, "values": {"volume_Å3_per_atom": 10.49, "density_g_per_cm3": 3.23, "formation_energy_eV_per_atom": -3.277, "band_gap_eV": 5.41, "least_direct_gap_eV": 5.41, "magnetic_order": "none"}, "structure": {"cell": {"a": 5.584, "c": 22.532}, "sites": [["Na", "2c", "1/3", "2/3", 0.25], ["Al", "2a", 0, 0, 0], ["Al", "4f", "1/3", "2/3", 0.5249], ["Al", "4f", "1/3", "2/3", 0.6754], ["Al", "12k", 0.1675, 0.335, 0.1067], ["O", "2d", "1/3", "2/3", 0.75], ["O", "4e", 0, 0, 0.1413], ["O", "4f", "1/3", "2/3", 0.0554], ["O", "12k", 0.1571, 0.3142, 0.5498], ["O", "12k", 0.4968, 0.9936, 0.1459]], "relaxed_in": "SCAN", "starting_structure": "a calculated one from the Materials Project", "before_relaxation": {"space_group": "P6_3/mmc", "cell": {"a": 5.591, "c": 22.546}, "sites": [["Na", "2c", "1/3", "2/3", 0.25], ["Al", "2a", 0, 0, 0], ["Al", "4f", "1/3", "2/3", 0.525], ["Al", "4f", "1/3", "2/3", 0.6754], ["Al", "12k", 0.1675, 0.335, 0.1068], ["O", "2d", "1/3", "2/3", 0.75], ["O", "4e", 0, 0, 0.1415], ["O", "4f", "1/3", "2/3", 0.0554], ["O", "12k", 0.1571, 0.3142, 0.5499], ["O", "12k", 0.4968, 0.9936, 0.1459]]}}, "notes_on_the_results": {"notes": ["Relaxed NaAl₁₁O₁₇: space group P6_3/mmc, 58 atoms in the primitive cell, 10.49 Å³ per atom, 3.23 g/cm³", "Neighbours: Na has 9 O (6 at 2.83 and 3 at 3.22 Å). Al1 and Al4 have 6 O at 1.80 to 2.03 Å [AlO₆ octahedron, uneven bonds, angles 81 to 101°]. Al2 has 4 O (3 at 1.80 and 1 at 1.81 Å) [AlO₄ tetrahedron]. Al3 has 4 O (1 at 1.68 and 3 at 1.77 Å) [AlO₄ tetrahedron]. O1 has 2 Al at 1.68 Å (180° apart) and 3 Na at 3.22 Å. O2 has 3 Al at 1.80 Å. O3 and O4 have 4 Al at 1.80 to 2.03 Å. O5 has 3 Al (1 at 1.77 and 2 at 1.82 Å) and 1 Na at 2.83 Å. The shortest Al–Al distance is 2.78 Å and Na–Al 3.60 Å.", "Formation energy: −3.277 eV per atom, from bcc Na (space group Im-3m), fcc Al (space group Fm-3m) and O₂ molecules.", "Magnetism: no moments survive from a start with parallel spins.", "Band gap (SCAN): 5.41 eV, direct, at Γ."]}, "run_times": {"this_calculation": ["The learned potential PET-MAD, first guess at the structure, which DFT may not use (58 atoms): 25 s on 4 vCPUs (AMD EPYC).", "VASP, SCAN single point (58 atoms, 16 k-points, spin-polarised, light settings): 17 min on 4 vCPUs (AMD EPYC).", "The learned potential PET-OMat, finite-difference Hessian to precondition DFT's relaxation, 2 runs (58 atoms): 12 to 16 s each on 4 vCPUs (AMD EPYC).", "VASP, SCAN relaxation, 2 runs (58 atoms): 14 min (16 k-points, 4 steps) and 40 min (54 k-points, 3 steps) on 16 vCPUs (AMD EPYC).", "VASP, SCAN single point with band energies (58 atoms, 16 k-points, bands at 27 k-points): 21 min on 16 vCPUs (AMD EPYC).", "Together these used 21 vCPU-hours."]}}